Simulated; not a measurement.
{"formula": "BaCl2·2H2O", "space_group": "P2_1/c", "property": "spin–orbit splittings at the band edges", "method": {"name": "r²SCAN with spin–orbit coupling", "program": "dft", "known_error": "In our tests on 11 semiconductors with no atom heavier than tellurium, r²SCAN's split-off energies were typically 5% under the measured ones (in Carrier and Wei, arXiv:cond-mat/0403409), while its gaps are usually too narrow, and its spin splittings have had only one test against measurement (Sakano et al., arXiv:1205.3005)."}, "notes": ["The bands, and so the gap, were made self-consistent with spin–orbit coupling, with no atom moved.", "The crystal has an inversion, which with time reversal keeps every level twofold, so no band's spins are split.", "The remaining notes are on the crystal's structure and ground state.", "The gap in r²SCAN is typically 20 to 30% too narrow, by our tests."], "caution": "Some of these results are doubtful; see the notes after them.", "values": {"r²SCAN_gap_without_the_coupling_eV": 6.1, "r²SCAN_gap_with_the_coupling_eV": 6.08, "valence_top_at": "Γ", "conduction_bottom_at": "Γ", "valence_spin_splitting_meV": 0, "valence_spin_splitting_coefficient_α_eV_Å": 0, "conduction_spin_splitting_meV": 0, "conduction_spin_splitting_coefficient_α_eV_Å": 0}, "structure": {"cell": {"a": 6.718, "b": 10.926, "c": 9.68, "beta": 132.79}, "sites": [["Ba", "4e", 0.104, 0.2144, 0.1472], ["O", "4e", 0.3059, 0.1486, 0.5103], ["O", "4e", 0.4409, 0.6411, 0.5616], ["H", "4e", 0.2394, 0.0656, 0.4923], ["H", "4e", 0.4366, 0.6252, 0.4599], ["H", "4e", 0.4823, 0.562, 0.6237], ["H", "4e", 0.5034, 0.1378, 0.6024], ["Cl", "4e", 0.0743, 0.5812, 0.7099], ["Cl", "4e", 0.3392, 0.6036, 0.2001]], "relaxed_in": "r²SCAN", "starting_structure": "a measured one from the Crystallography Open Database"}, "ground_state": {"method": "r²SCAN", "program": "dft", "energy_above_hull_meV_per_atom": 0, "magnetic_order": "none"}, "notes_on_the_results": {"notes": ["Without the coupling, the valence edge at Γ has three levels within 115 meV. With it, the second pair of levels there lies 77 meV lower than the first, and the third 153 meV lower. The closest fit to one threefold level has a split-off energy of 81 meV. That doesn't count as a value, since without the coupling another level lies only 79 meV beyond them, and may be among those pairs.", "Without the coupling, the conduction edge isn't a threefold level that lies clear of the other bands, so it gets no split-off energy."]}, "run_times": {"this_property": ["r²SCAN+SOC single point with band energies (36 atoms, 24 k-points, with a search for the band edges over many further k-points): 31 s on 16 vCPUs (AMD EPYC)."]}}